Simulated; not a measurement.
{"formula": "BaTeS3", "space_group": "Pnma", "property": "band gap", "method": {"name": "HSE06, without phonons or spin–orbit coupling, but for the values that name the coupling", "program": "dft", "known_error": "In our tests on 150 semiconductors to which it gave 1 to 4 eV, HSE06 missed the measured gap by 0.3 eV on average, and was up to about 1 eV too narrow in ionic ones."}, "notes": ["HSE06's band edges were sought on its k-mesh, at points where the ground state's bands lie at or near their edges, and where its own levels pointed to a narrower gap. So a place that symmetry doesn't fix is usually taken from those bands, and is only rough.", "The change that spin–orbit coupling makes to the gap is from HSE06 made self-consistent with it.", "Coordinates of k are in the reciprocal axes of the conventional cell."], "values": {"band_gap_eV": 2.68, "gap_type": "indirect", "valence_top_at": "near k = (0, 0.42, 0)", "conduction_bottom_at": "near k = (0.08, 0, 0.37)", "least_direct_gap_eV": 2.91, "least_direct_gap_at": "near k = (0, 0, 0.26)", "band_gap_with_spin_orbit_eV": 2.64, "least_direct_gap_with_spin_orbit_eV": 2.85}, "structure": {"cell": {"a": 7.435, "b": 6.912, "c": 10.981}, "sites": [["Ba", "4c", 0.245, 0.25, 0.0869], ["Te", "4c", 0.4767, 0.25, 0.7552], ["S", "4c", 0.1309, 0.25, 0.5556], ["S", "8d", 0.1232, 0.514, 0.8416]], "relaxed_in": "r²SCAN+rVV10", "starting_structure": "a calculated one from the Materials Project"}, "ground_state": {"method": "r²SCAN+rVV10", "program": "dft", "energy_above_hull_meV_per_atom": 0, "band_gap_eV": 2.12, "band_gap_with_spin_orbit_eV": 2.09, "magnetic_order": "none"}, "run_times": {"this_property": ["HSE06 single point with band energies (20 atoms, 24 k-points, bands at 3 k-points): 21 s on 32 vCPUs (AMD EPYC).", "HSE06 single point with band energies (20 atoms, 8 k-points, bands at 3 k-points): 27 s on 16 vCPUs (AMD EPYC).", "HSE06+SOC single point with band energies (20 atoms, 8 k-points, bands at 3 k-points): 99 s on 32 vCPUs (AMD EPYC).", "Together these used 71 vCPU-minutes."]}}